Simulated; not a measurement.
{"formula": "Y3Fe6Al2", "space_group": "Im-3m", "property": "relaxed structure and formation energy", "method": {"name": "r²SCAN", "program": "dft", "known_error": "On magnetic metals in our tests, it missed measured formation enthalpies by 0.08 eV per atom and volumes by 2% on average. Its competing phases and elements may have used any of our builds. Put on one zero, their energies agreed within 0.13 meV per atom in nine of ten, but about one magnetic run in fifty ended in another state."}, "notes": ["A learned potential took the relaxation's first steps, and DFT finished it. No distortion of lower symmetry was looked for, except any that an order of spins or orbitals brings, so the crystal may be unstable against one.", "The hull is built from a list of measured and predicted phases of these elements, in the same method. Most of those were relaxed by a learned potential and then loosely by DFT, which in a few left the potential's cell as it was.", "In our tests the cohesive energies of 22 transition metals missed by 0.4 eV per atom on average, and a compound carries its elements' errors in proportion.", "The states at the Fermi level are averaged over about 0.1 eV.", "The formation energy is relative to hcp Y (ferromagnetic in r²SCAN, unlike the real metal; the moments lower that metal by about 40 meV per Y atom), ferromagnetic bcc Fe and fcc Al.", "Our list of phases has no other structure of this formula, so none was compared.", "r²SCAN puts the magnetic metals Cr, Fe and Co too low in energy beside many of their compounds, so one that has been made can seem unstable, most of all where that element is among its competing phases. In our tests, the formation energies of CoSb, Co₂P, Zr₂Co, HfCo₂, FeGe, FeSi and Cr₃Si lay about 0.1 to 0.2 eV per atom above measured ones, but those of Pt's alloys with Cr or Fe (CrPt₃, FePt, FePt₃ and Fe₃Pt) lay about as far below.", "r²SCAN can give a metal moments that are too large, or that the real one lacks, and can choose the wrong order."], "values": {"formation_energy_eV_per_atom": -0.104, "energy_above_hull_meV_per_atom": 78, "cohesive_energy_eV_per_atom": 4.43, "band_gap_eV": 0.0, "states_at_fermi_level_per_eV_per_atom": 0.64, "unenhanced_sommerfeld_coefficient_mJ_per_K2_per_mol_of_atoms": 1.5, "density_g_per_cm3": 5.83, "volume_Å3_per_atom": 16.97, "magnetic_order": "ferromagnetic", "kind_of_order_is_decided_in_this_method": true, "net_moment_μB_per_formula_unit": 13.23, "dimensions_of_bonding": 3, "is_polar": false, "nearest_neighbours_Å": {"Fe–Al": 2.55, "Y–Fe": 2.88}, "neighbours": {"Y": "8 Fe (4 at 2.88 and 4 at 3.14 Å), 4 Al at 3.22 Å and 4 Y at 3.55 Å", "Fe": "2 Al at 2.55 Å, 6 Fe (4 at 2.62 and 2 at 2.89 Å) and 4 Y (2 at 2.88 and 2 at 3.14 Å)", "Al": "6 Fe at 2.55 Å and 6 Y at 3.22 Å [icosahedron]"}, "lowest_mixture_of_other_formulas": [{"formula": "Fe", "share_of_atoms": 0.545}, {"formula": "Y3Al2", "space_group": "I4/mcm", "share_of_atoms": 0.455, "formation_energy_eV_per_atom": -0.4, "structure_is_by_analogy": true}], "energy_above_that_mixture_meV_per_atom": 78}, "structure": {"cell": {"a": 9.072}, "sites": [["Y", "12e", 0.2767, 0, 0], ["Fe", "24h", 0, 0.3406, 0.3406], ["Al", "8c", 0.25, 0.25, 0.25]], "relaxed_in": "r²SCAN", "before_relaxation": {"source": "a guess, made by putting other elements into another crystal's structure, and relaxing or resizing it with learned potentials", "space_group": "Im-3m", "cell": {"a": 9.1}, "sites": [["Y", "12e", 0.2815, 0, 0], ["Fe", "24h", 0, 0.337, 0.337], ["Al", "8c", 0.25, 0.25, 0.25]]}}, "notes_on_the_results": {"notes": ["The relaxed crystal is itself among the listed phases, one built by analogy with a form of Y₃Ni₆Al₂."]}, "run_times": {"relaxation_and_ground_state": ["The learned potential PET-OMat, first guess at the structure, which DFT may not use (22 atoms): 10 s on 4 vCPUs (AMD EPYC).", "r²SCAN single point, 5 runs (22 atoms): from 19 s (5×5×5 k-mesh, light settings) to 41 s (108 k-points, spin-polarised, light settings) on 4 vCPUs (Intel Xeon), summing to 2.4 min.", "r²SCAN single point, 13 runs (spin-polarised): from 12 s (22 atoms, 5×5×5 k-mesh, light settings) to 4.2 min (88 atoms, 64 k-points) on 16 vCPUs (Intel Xeon), summing to 16 min.", "r²SCAN relaxation, 7 runs (spin-polarised): from 20 s (22 atoms, 5×5×5 k-mesh, 6 steps) to 6.0 min (22 atoms, 5×5×5 k-mesh, 10 steps) on 16 vCPUs (Intel Xeon), summing to 18 min.", "r²SCAN single point with band energies (22 atoms, 7×7×7 k-mesh, bands at 39 k-points, spin-polarised): 39 s on 16 vCPUs (Intel Xeon).", "Together these used 9.5 vCPU-hours."]}}